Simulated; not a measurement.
{"formula": "K2Mg2AsP", "space_group": "P4mm", "property": "point defect", "of": {"defect": "O on P's site"}, "method": {"name": "r²SCAN+rVV10 supercell at one k-point, searched from several starting structures in PBEsol, corrected for its size, and set against HSE06's band edges", "program": "VASP 6.6.1, with our DFT code for the band edges and the permittivity, and pydefect 0.10.1 for the correction"}, "notes": ["Charges from +1 to −1 were calculated, in a supercell of 48 atoms whose images lie 11.8 Å apart. There, at one mean-value k-point, away from Γ, VASP relaxed ten defect structures with PBEsol, and then, with r²SCAN+rVV10, the best at each charge that the defect held. A relaxation stops, often at its first step in the second functional, once it is predicted to gain under 4 meV more in the first or 8 meV in the second, and that gain is counted. One that runs out of steps may have up to 50 meV left. The size correction (after Kumagai and Oba) uses a static permittivity of 8.2 to 11.2 by axis.", "O₂ is taken as no richer than at 1000 K and 1 bar, and all else is at 0 K.", "Only the nearest neighbours are listed, so longer bonds may be left out.", "The remaining notes are on the crystal's structure and ground state.", "The gap in r²SCAN+rVV10 is typically 20 to 30% too narrow, by our tests."], "structure": {"cell": {"a": 4.481, "c": 7.607}, "sites": [["K", "1a", 0, 0, 0], ["K", "1b", 0.5, 0.5, 0.2791], ["Mg", "2c", 0.5, 0, 0.645], ["As", "1a", 0, 0, 0.4495], ["P", "1b", 0.5, 0.5, 0.8278]], "relaxed_in": "r²SCAN+rVV10", "starting_structure": "a calculated one from the Open Quantum Materials Database"}, "values": {"host_band_gap_eV": 2.27, "stable_charges": [1, 0], "transition_levels": [{"charges": "+1/0", "above_valence_band_eV": 1.67, "below_conduction_band_eV": 0.6}], "formation_energy_with_fermi_level_at_valence_band_top_eV": {"+1": 0.67, "0": 2.33, "-1": 4.75}, "formation_energy_with_fermi_level_in_mid_gap_eV": 1.8, "growth_for_these_energies": {"favours_the_defect": "most", "chemical_potentials_from_elements_at_0_K_eV": {"O": -5.37, "P": -1.76}, "in_equilibrium_with": ["elemental K", "solid KMgP from the Materials Project", "solid MgO from the Materials Project"]}, "unpaired_electrons": {"+1": 0, "0": 1}, "capture_of_a_carrier": {"charge_before": 0, "captures": "hole", "zero_phonon_line_eV": 1.67, "relaxation_energy_eV": 0.29, "mean_phonon_energy_meV": 36, "huang_rhys_factor": 8.2, "classical_barrier_to_nonradiative_capture_eV": 1.6, "emission_peak_if_radiative_eV": 1.37, "emission_width_at_300_K_eV": 0.31}}, "ground_state": {"method": "r²SCAN+rVV10", "program": "our DFT code", "energy_above_hull_meV_per_atom": 2, "magnetic_order": "none"}, "notes_on_the_results": {"notes": ["Aligned by the mean electrostatic potential, HSE06's valence-band top lies 0.25 eV below r²SCAN+rVV10's, and its conduction-band bottom level with r²SCAN+rVV10's, whose gap is 2.02 eV with the supercell's settings. Unless it is said below, a deep level stays put while those edges move, so its depth changes by that edge's shift.", "No negative state was found to be stable in the gap (though the crossing (0/−1) lies only 0.15 eV inside the conduction band).", "At a charge of +1, it has 4 Mg at 2.14 Å, where P had 4 Mg at 2.64 Å and 5 K at 3.43 Å (of which 5 K are now 4.11 to 4.66 Å away), and lies 1.1 Å off the site. At a charge of 0, with one unpaired electron and 70% of the atoms' spin on five K and one O, it has 4 Mg at 2.10 Å and 1 K at 2.98 Å, where P had 4 Mg at 2.64 Å and 5 K at 3.43 Å (of which 5 K are now 4.18 to 4.83 Å away), and lies 1.3 Å off the site.", "These energies put the crystal 2 meV per atom above its competing phases of other formulas, which is within the functional's error, so it is taken as level with them, which narrows the chemical potentials' range or fixes them.", "At a charge of 0 the defect can capture a hole from the valence-band top, which frees 1.67 eV. The atoms then move, by 1.4 amu^½ Å in mass-weighted distance, and give 0.29 eV to phonons, so the emission peaks at 1.37 eV. Of that relaxation, 0.14 eV is the correction for the cell's size, mostly for the ions' polarisation beyond it. The motion and its forces are only those within the cell. By the forces that set off that motion, the phonons' mean energy is 36 meV, and so the Huang–Rhys factor is 8.2. That makes the band 0.24 eV wide at half its height in the cold, and 0.31 eV at 300 K. The two states' parabolas cross 1.6 eV up, which is the classical barrier to capture without light. Any error in HSE06's gap passes into these energies. Stiff modes rule the phonons' mean energy, so the Huang–Rhys factor is a lower bound. In our tests in GaN, this method's emission peaks were 0.15 to 0.9 eV too low."], "on_the_method": {"known_error": "Twenty donors' levels were 0.15 eV from measured ones on average, but the seven deeper than 0.1 eV were 0.4 off and the worst 1.4; formation energies were 0.5 eV off for Schottky and Frenkel pairs, nearly all in halides, and a like calculation of neutral oxygen vacancies was 0.8 eV off."}}, "run_times": {"this_property": ["Our DFT code, r²SCAN single point, 2 runs (6 atoms): 7 s (75 k-points) and 12 s (294 k-points) on 4 vCPUs (Intel Xeon).", "Our DFT code, r²SCAN single point with band energies, 3 runs (6 atoms): from 5 s (128 k-points, bands at 4 k-points) to 18 s (75 k-points, bands at 64 k-points) on 4 vCPUs, summing to 29 s.", "Our DFT code, HSE06 single point with band energies (6 atoms, 75 k-points, bands at 2 k-points): 14 s on 16 vCPUs (AMD EPYC).", "Our DFT code, r²SCAN DFPT Γ-point phonons, permittivity and Born charges with their ground state (6 atoms, 100 k-points, further k-points of its own for the field's response): 39 s on 4 vCPUs (AMD EPYC).", "pydefect, finite-size charge corrections, 11 runs: 2 s each on 4 vCPUs, summing to 22 s.", "Its runs, timed or not, include those on the perfect crystal, and any on an element, but not those behind its hull of competing phases."]}}